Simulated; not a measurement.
{"formula": "TiMoSn", "space_group": "I4/mmm", "property": "plasma frequency and Fermi velocity", "method": {"name": "r²SCAN", "program": "The DFT code and BoltzTraP2 26.3.1", "known_error": "In our tests on 28 metals, its plasma frequencies missed the measured ones by 13% in the median and were mostly too high, most of all in the magnets Fe and FeSn, at 1.7 and 2.6 times the measured."}, "notes": ["BoltzTraP2 interpolated the bands from 1530 irreducible k-points. The sums over the Fermi surface are at 300 K, without spin–orbit coupling. The plasma frequency is Drude's, unscreened. All electrons are taken to have one mean free path λ, which isn't calculated. Correlations that make electrons heavier are left out.", "These are the figures of the magnetic order that is given, and can change much with that order."], "caution": "The crystal's structure or ground state is in some doubt; see the notes after the results.", "structure": {"cell": {"a": 3.241, "c": 21.764}, "sites": [["Ti", "4e", 0, 0, 0.1459], ["Mo", "4e", 0, 0, 0.2842], ["Sn", "4e", 0, 0, 0.4335]], "relaxed_in": "r²SCAN", "starting_structure": "a calculated one from the Alexandria database"}, "values": {"plasma_frequency_eV": 3.57, "rms_fermi_velocity_1e5_m_per_s": 3.27, "resistivity_times_mean_free_path_1e-16_ohm_m2": 14.2, "lowest_plasma_frequency_eV": 0.47, "highest_plasma_frequency_eV": 4.37, "resistivity_times_mean_free_path_along_best_axis_1e-16_ohm_m2": 9.52, "resistivity_times_mean_free_path_along_worst_axis_1e-16_ohm_m2": 627}, "ground_state": {"method": "r²SCAN", "program": "dft", "energy_above_hull_meV_per_atom": 97, "magnetic_order": "antiferromagnetic", "kind_of_order_is_decided_in_this_method": false}, "notes_on_the_results": {"notes": ["The plasma frequency is 4.37 eV in the ab plane and 0.47 along c, with a root mean square of 3.57. On their own k-mesh, these sums have 0.87 states per eV and atom at the Fermi level.", "The resistivity times λ is 9.52 × 10⁻¹⁶ Ω m² in the ab plane and 627 along c, with a harmonic mean of 14.2.", "The remaining notes are on the crystal's structure and ground state.", "The magnetic order is undecided, since the lowest states are too close to rank with confidence. DFT often gives a metal weak moments that the real one lacks, so this one's may not be real."]}, "run_times": {"this_property": ["r²SCAN single point with band energies, 11 runs (12 atoms, 512 k-points, spin-polarised): from 24 s (bands at 56 k-points) to 2.1 min (bands at 320 k-points) on 16 vCPUs (AMD EPYC), summing to 11 min.", "BoltzTraP2, band interpolation and Boltzmann transport, 5 runs (12 atoms): from 9 s (22 bands, 240 irreducible k-points) to 33 s (22 bands, 1,530 irreducible k-points) on 4 vCPUs (AMD EPYC), summing to 77 s.", "Together these used 3.1 vCPU-hours."]}}